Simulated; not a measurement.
{"formula": "LaZnB5O10", "space_group": "P2_1/c", "property": "electronic permittivity and Born charges", "method": {"name": "HSE06 perturbation theory, with the ions held, on the structure from r²SCAN", "program": "dft", "known_error": "In our tests of HSE06 on 19 crystals without moments, the electronic permittivity was typically 2% from the measured one, and at worst 35% too low."}, "notes": ["The indices and the reflectance, at normal incidence, hold well below the gap and above the vibrations, and the polarisability is by Clausius and Mossotti's relation. A single permittivity is a mean over directions, and the single index and the reflectance follow from the mean electronic permittivity. The principal indices are listed lowest first, and the birefringence is their spread.", "Tensors have x along a and y in the plane of a and b, and a Born tensor is that of the atom at its site's listed position, with a row for each direction of the field. An element's sites are numbered in the structure's order.", "The structure's stability wasn't tested in HSE06.", "The remaining notes are on the crystal's structure and ground state.", "The gap in r²SCAN is typically 20 to 30% too narrow, by our tests."], "values": {"electronic_permittivity": 3.12, "refractive_index": 1.77, "principal_refractive_indices": [1.741, 1.774, 1.783], "birefringence": 0.042, "reflectance_below_the_gap": 0.077, "electronic_polarisability_Å3_per_formula_unit": 15.7, "electronic_permittivity_tensor": [[3.03, 0, 0.02], [0, 3.15, 0], [0.02, 0, 3.18]], "born_charges_e": [{"site": "La", "mean": 4.15, "tensor": [[3.92, 0.12, 0.02], [0.11, 4.18, -0.33], [-0.05, -0.3, 4.34]]}, {"site": "Zn", "mean": 2.4, "tensor": [[2.14, -0.08, -0.07], [-0.12, 2.64, -0.07], [-0.02, -0.06, 2.43]]}, {"site": "B1", "mean": 2.43, "tensor": [[2.51, 0.21, -0.11], [0.17, 2.48, 0], [0.02, -0.05, 2.29]]}, {"site": "B2", "mean": 2.25, "tensor": [[1.85, -0.5, -0.13], [-0.69, 1.91, -0.08], [-0.28, 0.07, 2.99]]}, {"site": "B3", "mean": 2.56, "tensor": [[2.75, 0.02, 0.1], [0.11, 2.32, -0.02], [0.14, -0.13, 2.6]]}, {"site": "B4", "mean": 2.51, "tensor": [[2.22, -0.07, -0.08], [0, 2.58, -0.24], [-0.07, -0.12, 2.72]]}, {"site": "B5", "mean": 2.18, "tensor": [[2.21, -0.65, 0.78], [-0.58, 2.56, 0.4], [0.79, 0.38, 1.76]]}, {"site": "O1", "mean": -1.77, "tensor": [[-1.62, 0.59, 0.43], [0.59, -1.79, -0.17], [0.44, -0.27, -1.9]]}, {"site": "O2", "mean": -1.94, "tensor": [[-1.99, 0.32, -0.28], [0.24, -1.76, 0.4], [-0.23, 0.37, -2.05]]}, {"site": "O3", "mean": -2.05, "tensor": [[-1.4, 0.45, 0.42], [0.55, -2.2, -0.41], [0.56, -0.44, -2.55]]}, {"site": "O4", "mean": -1.85, "tensor": [[-1.96, 0.28, -0.08], [0.3, -1.85, 0.42], [-0.14, 0.38, -1.75]]}, {"site": "O5", "mean": -1.86, "tensor": [[-2.12, 0.42, 0.35], [0.41, -1.71, -0.05], [0.28, -0.1, -1.75]]}, {"site": "O6", "mean": -1.8, "tensor": [[-2.09, -0.63, -0.56], [-0.57, -1.76, 0.05], [-0.56, 0.04, -1.55]]}, {"site": "O7", "mean": -1.76, "tensor": [[-1.51, 0.34, 0.23], [0.34, -1.2, 0.25], [0.19, 0.1, -2.57]]}, {"site": "O8", "mean": -1.75, "tensor": [[-1.46, 0.39, -0.34], [0.35, -2.23, -0.61], [-0.33, -0.66, -1.57]]}, {"site": "O9", "mean": -1.9, "tensor": [[-1.69, -0.32, -0.1], [-0.37, -2.34, 0.18], [-0.12, 0.22, -1.67]]}, {"site": "O10", "mean": -1.79, "tensor": [[-1.77, -0.31, -0.58], [-0.31, -1.83, -0.15], [-0.62, -0.04, -1.76]]}]}, "structure": {"cell": {"a": 8.783, "b": 7.61, "c": 12.674, "beta": 131.26}, "sites": [["La", "4e", 0.0537, 0.1842, 0.2348], ["Zn", "4e", 0.4903, 0.5877, 0.8802], ["B", "4e", 0.0957, 0.6728, 0.6103], ["B", "4e", 0.1576, 0.5945, 0.0071], ["B", "4e", 0.2683, 0.0345, 0.0521], ["B", "4e", 0.3559, 0.5832, 0.2671], ["B", "4e", 0.4888, 0.1847, 0.9156], ["O", "4e", 0.0306, 0.7202, 0.9916], ["O", "4e", 0.085, 0.108, 0.9152], ["O", "4e", 0.1207, 0.5391, 0.8915], ["O", "4e", 0.2146, 0.7195, 0.2397], ["O", "4e", 0.2281, 0.5224, 0.6433], ["O", "4e", 0.3184, 0.6253, 0.5098], ["O", "4e", 0.3221, 0.5373, 0.1384], ["O", "4e", 0.3273, 0.0805, 0.8136], ["O", "4e", 0.4389, 0.1531, 0.4328], ["O", "4e", 0.44, 0.1545, 0.1276]], "relaxed_in": "r²SCAN", "starting_structure": "a measured one from the Crystallography Open Database"}, "ground_state": {"method": "r²SCAN", "program": "dft", "energy_above_hull_meV_per_atom": 0, "magnetic_order": "none"}, "run_times": {"this_property": ["HSE06 single point (68 atoms, 4 k-points): 24 s on 16 vCPUs (AMD EPYC).", "HSE06 DFPT permittivity and Born charges with their ground state (68 atoms, 4 k-points, further k-points of its own for the field's response): 1.8 min on 16 vCPUs (AMD EPYC).", "Together these used 35 vCPU-minutes."]}}